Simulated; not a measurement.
{"formula": "CaPbTeO6", "space_group": "P312", "property": "Bader charges", "method": {"name": "r²SCAN, with Bader's analysis of the density", "program": "our DFT code", "known_error": "In our tests on over 100 crystals, our DFT code's and VASP's mean charges of an element differed by 0.01 e in the median, and by about 0.3 e at most, in perchlorates, where our DFT code's match a calculation with all the electrons."}, "notes": ["A Bader charge is not an oxidation state: in a salt it's usually smaller, and in an alloy it also counts how the atoms share the space.", "Our own script averages the atoms' charges, and gives any maximum of the density on a bond between two like atoms of a non-metal or metalloid to those atoms.", "The values leave out spin–orbit coupling.", "The remaining notes are on the crystal's structure and ground state.", "The gap in r²SCAN is typically 20 to 30% too narrow, by our tests."], "structure": {"cell": {"a": 5.417, "c": 4.971}, "sites": [["Ca", "1a", 0, 0, 0], ["Pb", "1d", "1/3", "2/3", 0.5], ["Te", "1f", "2/3", "1/3", 0.5], ["O", "6l", 0.3786, 0.0322, 0.7214]], "relaxed_in": "r²SCAN", "starting_structure": "a calculated one, made by putting other elements into a structure from the Materials Project or the Crystallography Open Database and relaxing it with the learned potential PET-OMat"}, "values": {"mean_charges_e": {"Ca": 1.68, "Pb": 2.17, "Te": 3.4, "O": -1.21}, "mean_basin_volumes_Å3": {"Ca": 12.7, "Pb": 14.1, "Te": 8.6, "O": 15.2}}, "ground_state": {"method": "r²SCAN", "program": "our DFT code", "energy_above_hull_meV_per_atom": 7, "magnetic_order": "none"}, "notes_on_the_results": {"notes": ["The remaining notes are on the crystal's structure and ground state.", "The crystal lies 7 meV per atom above another structure of this formula, one from Alexandria in space group P-31c."]}, "run_times": {"this_property": ["Our DFT code, r²SCAN single point with Bader charges (9 atoms, 392 k-points): 20 s on 4 vCPUs (Intel Xeon)."]}}